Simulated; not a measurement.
{"formula": "ZrIr6Si4", "space_group": "P-6m2", "property": "electric field gradients and quadrupole couplings", "method": {"name": "r²SCAN", "program": "dft", "known_error": "These runs use's own PAW data, which differ from the ground state's."}, "notes": ["The gradients are for atoms at rest. Vzz is the tensor's principal value of largest size. A coupling is the size of eQVzz/h, for the isotope's tabulated quadrupole moment Q (Stone, IAEA, INDC(NDS)-0833, 2021). A site's number counts its element's sites in the structure's order.", "Spin–orbit coupling is left out, which can move the gradients at and beside Ir. In our tests it moved some heavy elements' by next to nothing, and Bi's in Bi₂Se₃ by over half."], "caution": "Some of these results are doubtful; see the notes after them.", "structure": {"cell": {"a": 6.952, "c": 3.786}, "sites": [["Zr", "1a", 0, 0, 0], ["Ir", "3j", 0.5322, 0.4678, 0], ["Ir", "3k", 0.1941, 0.8059, 0.5], ["Si", "1c", "1/3", "2/3", 0], ["Si", "3k", 0.8032, 0.1968, 0.5]], "relaxed_in": "r²SCAN", "starting_structure": "a guess, made by putting other elements into another crystal's structure, and relaxing or resizing it with learned potentials"}, "values": {"sites": {"Zr": {"Vzz_1e21_V_per_m2": -6.0, "asymmetry": 0.0, "isotope": "91Zr", "quadrupole_coupling_size_MHz": 25.5, "highest_NQR_line_MHz": 7.66}, "Ir1": {"Vzz_1e21_V_per_m2": 16.5, "asymmetry": 0.14, "Vzz_axis": "at right angles to c", "isotope": "191Ir", "quadrupole_coupling_size_MHz": 325, "highest_NQR_line_MHz": 163}, "Ir2": {"Vzz_1e21_V_per_m2": -9.01, "asymmetry": 0.08, "Vzz_axis": "at right angles to c", "isotope": "191Ir", "quadrupole_coupling_size_MHz": 178, "highest_NQR_line_MHz": 88.9}, "Si1": {"Vzz_1e21_V_per_m2": 0.88, "asymmetry": 0.0}, "Si2": {"Vzz_1e21_V_per_m2": 3.19, "asymmetry": 0.84}}}, "ground_state": {"method": "r²SCAN", "program": "dft", "energy_above_hull_meV_per_atom": 17, "magnetic_order": "none"}, "notes_on_the_results": {"notes": ["By Löwdin's projections in the DFT code, Ir1's d orbitals hold 8.08 electrons, and dxy + dx²−y² − (dxz + dyz)/2 − dz² is +0.05, with z along the axis of Vzz; Ir2's d orbitals hold 8.12 electrons, and dxy + dx²−y² − (dxz + dyz)/2 − dz² is −0.01, with z along the axis of Vzz. These counts move charge from anions to cations, so they compare only between sites with like neighbours, and to about 0.03 electron. A positive imbalance makes Vzz more positive, but uneven p orbitals, which aren't counted, often outweigh it.", "The gradient at Ir1 and Ir2 is less sure than the known error says.", "At Zr, Si1 and Si2, a coarser mesh of k-points may change the gradient by up to a quarter, or by 0.04 × 10²¹ V/m² where it is small.", "Where the asymmetry is near 1, Vzz's sign and axis say little."]}, "run_times": {"this_property": ["r²SCAN single point with electric field gradients (11 atoms, 1,377 k-points): 28 s on 4 vCPUs (Intel Xeon).", "r²SCAN single point with electric field gradients on a coarser k-mesh as a check (11 atoms, 637 k-points): 47 s on 4 vCPUs (Intel Xeon).", "r²SCAN single point (11 atoms, 637 k-points): 30 s on 4 vCPUs (AMD EPYC).", "Together these used 7.0 vCPU-minutes."]}}